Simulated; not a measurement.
{"formula": "Sr9H14O2", "space_group": "P-3", "property": "band gap", "method": {"name": "HSE06, without phonons or spin–orbit coupling, but for the values that name the coupling", "program": "dft", "known_error": "In our tests on 150 semiconductors to which it gave 1 to 4 eV, HSE06 missed the measured gap by 0.3 eV on average, and was up to about 1 eV too narrow in ionic ones."}, "values": {"band_gap_eV": 3.79, "gap_type": "indirect", "valence_top_at": "Γ", "conduction_bottom_at": "M", "least_direct_gap_eV": 3.92, "least_direct_gap_at": "M", "band_gap_with_spin_orbit_eV": 3.79}, "structure": {"cell": {"a": 7.24, "c": 10.14}, "sites": [["Sr", "1a", 0, 0, 0], ["Sr", "2d", "1/3", "2/3", 0.0276], ["Sr", "6g", 0.0463, 0.3491, 0.3374], ["O", "2d", "1/3", "2/3", 0.2565], ["H", "2c", 0, 0, 0.2532], ["H", "6g", 0.0339, 0.6825, 0.9097], ["H", "6g", 0.0513, 0.3699, 0.5894]], "relaxed_in": "r²SCAN", "starting_structure": "a calculated one from the Alexandria database"}, "ground_state": {"method": "r²SCAN", "program": "dft", "energy_above_hull_meV_per_atom": 45, "band_gap_eV": 3.16, "magnetic_order": "none"}, "notes_on_the_results": {"notes": ["Spin–orbit coupling doesn't change the gap in r²SCAN on this structure, and so is taken not to change HSE06's."]}, "run_times": {"this_property": ["HSE06 single point with band energies (25 atoms, 18 k-points, bands at 2 k-points): 31 s on 16 vCPUs (Intel Xeon).", "r²SCAN+SOC single point with band energies (25 atoms, 24 k-points, with a search for the band edges over many further k-points): 39 s on 16 vCPUs (Intel Xeon).", "Together these used 19 vCPU-minutes.", "Of these, the runs added for a study of the band edges with spin–orbit coupling (methods run: r²SCAN+SOC) used 10 vCPU-minutes.", "A calculation may also rest on runs that weren't added for it."]}}